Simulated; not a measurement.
{"formula": "CoSi2", "space_group": "Fm-3m", "property": "dilute substitutional solute", "of": {"solute": "V"}, "method": {"name": "r²SCAN supercell, relaxed in a fixed cell and corrected for its strain", "program": "dft", "known_error": "In pure non-magnetic metals, plain r²SCAN missed 22 measured heats of solution by 0.13 eV on average and up to 0.5, 32 changes of volume by 0.6 Å³ and up to 3.8, with transition metals' the worst, and 18 bindings with a vacancy by 0.07 eV and up to 0.2, and all three heats at saturation were 0.3 to 0.7 eV too high; no compound was checked."}, "notes": ["One atom of V took the place of one of Si or Co in a supercell of 60 atoms that repeats every 9.9 Å, and the atoms were relaxed in the fixed cell. Each of two unlike sites was calculated.", "No site between the atoms was calculated. Each relaxation kept its starting symmetry, so a lower form with less would have been missed. Zero-point motion and the entropy of vibrations are left out."], "structure": {"cell": {"a": 5.315}, "sites": [["Co", "4a", 0, 0, 0], ["Si", "8c", 0.25, 0.25, 0.25]], "relaxed_in": "r²SCAN", "starting_structure": "a measured one from the Crystallography Open Database"}, "values": {"replaces": "Si", "heat_of_solution_from_its_element_eV": -0.17, "chemical_potential_of_the_replaced_atom_for_that_heat_from_its_element_eV": -0.25, "heat_of_solution_at_saturation_eV": 0.73, "change_of_volume_Å3_per_solute_atom": 2.6}, "ground_state": {"method": "r²SCAN", "program": "dft", "energy_above_hull_meV_per_atom": 0, "magnetic_order": "none"}, "notes_on_the_results": {"notes": ["Its heat of solution on Si is −0.17 eV, counted from bcc V (space group Im-3m), so dissolving it gives off heat. That is for the growth of the host that favours the solute most, with a chemical potential, counted from the element at 0 K, of −0.25 eV for Si, in equilibrium with solid CoSi from the Materials Project. It would be 1.44 eV on Co, in the growth that favours each. So those differences aren't site preferences. In a growth in which the host is poorest in Si, the V prefers the site of Si to that of Co by 2.10 eV. In a growth in which the host is poorest in Co, the V prefers the site of Si to that of Co by 1.36 eV. At saturation the heat on Si is 0.73 eV, with chemical potentials, counted from the elements at 0 K, of −0.90 eV for V and −0.25 eV for Si, in equilibrium with solid CoSi from the Materials Project and solid VSi₂ from the Materials Project. The higher that is, the less dissolves.", "Relaxing moves the nearest atoms: 4 Co by 0.01 Å inwards on average; 6 Si by 0.01 Å outwards on average. By the cell's stress and the host's bulk modulus, each atom of V would swell the crystal by 2.6 Å³, or 21% of a mean atom's volume. The V has next to no moment."]}, "run_times": {"this_property": ["Choice of a supercell: 4 s on 16 vCPUs (Intel Xeon).", "r²SCAN single point, 3 runs (3 atoms, 3,840 k-points): 14 to 20 s each on 4 vCPUs (Intel Xeon), summing to 48 s.", "r²SCAN single point, 4 runs (60 atoms): from 33 s (3×3×3 k-mesh, spin-polarised) to 85 s (192 k-points) on 16 vCPUs, summing to 4.2 min.", "r²SCAN relaxation in a fixed cell, 8 runs (60 atoms, 3×3×3 k-mesh): from 22 s (5 steps) to 83 s (spin-polarised, 4 steps) on 16 vCPUs (AMD EPYC), summing to 6.1 min.", "Together these used 2.8 vCPU-hours.", "Its runs, timed or not, include those on the perfect crystal, but not any shared ones behind its elements' energies and its competing phases."]}}